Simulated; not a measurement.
{"formula": "GaNbO4", "space_group": "I4_1md", "property": "electric field gradients and quadrupole couplings", "method": {"name": "r²SCAN", "program": "dft", "known_error": "In our tests on 74 crystals, 83 quadrupole couplings of various elements lay typically 10% from the measured ones, and within 25% four times in five, though small ones can be far off."}, "notes": ["The gradients are for atoms at rest. Vzz is the tensor's principal value of largest size. A coupling is the size of eQVzz/h, for the isotope's tabulated quadrupole moment Q (Stone, IAEA, INDC(NDS)-0833, 2021). A site's number counts its element's sites in the structure's order.", "The remaining notes are on the crystal's structure and ground state.", "The gap in r²SCAN is typically 20 to 30% too narrow, by our tests."], "caution": "Some of these results are doubtful; see the notes after them.", "structure": {"cell": {"a": 6.566, "c": 6.049}, "sites": [["Ga", "4a", 0, 0, 0], ["Nb", "4a", 0, 0, 0.4901], ["O", "8b", 0, 0.1956, 0.7546], ["O", "8b", 0, 0.2006, 0.2592]], "relaxed_in": "r²SCAN", "starting_structure": "a calculated one from the Alexandria database"}, "values": {"sites": {"Ga": {"Vzz_1e21_V_per_m2": -1.65, "asymmetry": 0.75, "Vzz_axis": "at right angles to c (towards a neighbouring O)", "isotope": "69Ga", "quadrupole_coupling_size_MHz": 6.81, "highest_NQR_line_MHz": 3.71}, "Nb": {"Vzz_1e21_V_per_m2": 4.24, "asymmetry": 0.83, "isotope": "93Nb", "quadrupole_coupling_size_MHz": 32.8, "highest_NQR_line_MHz": 5.15}, "O1": {"Vzz_1e21_V_per_m2": -3.81, "asymmetry": 0.84, "isotope": "17O", "quadrupole_coupling_size_MHz": 2.36, "highest_NQR_line_MHz": 0.641}, "O2": {"Vzz_1e21_V_per_m2": 5.33, "asymmetry": 0.78, "isotope": "17O", "quadrupole_coupling_size_MHz": 3.3, "highest_NQR_line_MHz": 0.904}}}, "ground_state": {"method": "r²SCAN", "program": "dft", "energy_above_hull_meV_per_atom": 52, "magnetic_order": "none"}, "notes_on_the_results": {"notes": ["By Löwdin's projections, Ga's p orbital along the axis of Vzz holds 0.44 electrons, and the two across it 0.42 each on average. These counts move charge from anions to cations, so they compare only between sites with like neighbours, and to about 0.03 electron. In our tests an imbalance of under 0.2 electron followed the gradient poorly.", "Where the asymmetry is near 1, Vzz's sign and axis say little.", "The remaining notes are on the crystal's structure and ground state.", "The crystal lies 52 meV per atom above another structure of this formula, one from the Materials Project in space group C2/m."]}, "run_times": {"this_property": ["r²SCAN single point with electric field gradients (12 atoms, 7×7×7 k-mesh): 11 s on 4 vCPUs (AMD EPYC).", "r²SCAN single point (12 atoms, 7×7×7 k-mesh): 19 s on 4 vCPUs (AMD EPYC).", "Together these used 2.0 vCPU-minutes."]}}